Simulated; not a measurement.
{"formula": "Cu3TaTe2Se2", "space_group": "Cmm2", "property": "second-order optical susceptibility", "method": {"name": "r²SCAN perturbation theory to third order, for the electrons at low frequency with the ions held, on the structure from r²SCAN+rVV10", "program": "The DFT code, with our own scripts for the figures over directions", "known_error": "In our tests on CdTe, ZnGeP₂, GaAs and ZnO, whose gaps in r²SCAN are under 1.5 eV, the largest entries were 1.2, 1.2, 1.35 and 3.2 times those measured with infrared light (ZnO's by Zu et al., arXiv:2304.14532), and a smaller entry was far rougher."}, "notes": ["The response has local fields but no excitons, and keeps r²SCAN's own gap, which is about 1.3 eV on its k-mesh, though a mesh can miss the band edges.", "d is half of χ⁽²⁾, in Voigt's notation with x, y and z along a, b and c. Symmetry, and Kleinman's at low frequency, gives the entries that aren't listed, and all change sign in the inverted crystal.", "A powder's d is Kurtz and Perry's root mean square over orientations, which ignores phase matching. The largest d is a size, without its sign.", "Copper's filled 3d levels lie too high in r²SCAN, which often makes the gap far too narrow, so the electrons' response may be several times too large.", "The values leave out spin–orbit coupling.", "The remaining notes are on the crystal's structure and ground state.", "r²SCAN+rVV10 puts Cu's and Ag's filled d levels too high, so such a compound's gap is typically 0.6 to 1.1 eV too narrow, and can close."], "structure": {"cell": {"a": 8.081, "b": 8.254, "c": 5.738}, "sites": [["Cu", "2a", 0, 0, 0], ["Cu", "4c", 0.25, 0.25, 0.4886], ["Ta", "2a", 0, 0, 0.495], ["Te", "4d", 0.2685, 0, 0.7599], ["Se", "4e", 0, 0.2414, 0.2489]], "relaxed_in": "r²SCAN+rVV10", "starting_structure": "a calculated one from the Materials Project"}, "values": {"powder_d_pm_per_V": 18.3, "largest_d_with_pump_and_harmonic_polarised_alike_pm_per_V": 28.5, "light_polarised_for_that_d": "at θ = 58° from z and φ = 0° from x", "d_pm_per_V": {"d31": 27.2, "d33": -17.7, "d32": -9.8}, "refractive_indices_for_light_polarised": {"along a": 2.869, "along b": 2.759, "along c": 2.766}, "miller_ratio_pm_per_V": 0.057}, "ground_state": {"method": "r²SCAN+rVV10", "program": "dft", "energy_above_hull_meV_per_atom": 2, "magnetic_order": "none"}, "notes_on_the_results": {"notes": ["Miller's ratio is the powder's d over the cube of the mean linear susceptibility. The run bounds its own numerical error at 0.01 pm/V in an entry of d."]}, "run_times": {"this_property": ["r²SCAN DFPT Raman tensors and χ⁽²⁾ with their ground state (8 atoms, 4×4×4 k-mesh, 6×6×6 k-mesh for the density and further k-points of its own for the field's response): 4.5 min on 16 vCPUs (Intel Xeon)."]}}